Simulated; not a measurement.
{"formula": "MnPd5Au6", "space_group": "Immm", "property": "Bader charges", "method": {"name": "r²SCAN, with Bader's analysis of the density", "program": "our DFT code", "known_error": "In our tests on over 100 crystals, our DFT code's and VASP's mean charges of an element differed by 0.01 e in the median, and by about 0.3 e at most, in perchlorates, where our DFT code's match a calculation with all the electrons."}, "notes": ["Sites are numbered by element in the order of the structure's list, and are given only where an element's atoms differ by 0.05 e or more.", "A Bader charge is not an oxidation state: in a salt it's usually smaller, and in an alloy it also counts how the atoms share the space.", "Our own script averages the atoms' charges, and gives any maximum of the density on a bond between two like atoms of a non-metal or metalloid to those atoms.", "Electrons between the atoms, as in an electride, count as an atom's unless the density has a maximum there.", "The values leave out spin–orbit coupling.", "The remaining notes are on the crystal's structure and ground state.", "r²SCAN can give a metal moments that are too large, or that the real one lacks, and can choose the wrong order."], "structure": {"cell": {"a": 4.061, "b": 7.868, "c": 12.16}, "sites": [["Mn", "2a", 0, 0, 0], ["Pd", "2d", 0.5, 0, 0.5], ["Pd", "4i", 0, 0, 0.3314], ["Pd", "4j", 0.5, 0, 0.1602], ["Au", "4h", 0, 0.2468, 0.5], ["Au", "8l", 0, 0.2512, 0.1668]], "relaxed_in": "r²SCAN", "starting_structure": "a calculated one from the Alexandria database"}, "values": {"mean_charges_e": {"Mn": 1.09, "Pd": 0.0, "Au": -0.19}, "charges_of_unlike_sites_e": {"Pd1": 0.05, "Pd2": 0.05, "Pd3": -0.07, "Au1": -0.22, "Au2": -0.17}, "mean_basin_volumes_Å3": {"Mn": 10.8, "Pd": 15.4, "Au": 17.7}}, "ground_state": {"method": "r²SCAN", "program": "our DFT code", "energy_above_hull_meV_per_atom": 10, "magnetic_order": "antiferromagnetic"}, "run_times": {"this_property": ["Our DFT code, r²SCAN single point with Bader charges (24 atoms, 216 k-points, spin-polarised): 89 s on 16 vCPUs (Intel Xeon)."]}}